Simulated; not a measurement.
{"formula": "Ti4Cr2Ge5", "space_group": "Ibam", "property": "electric field gradients and quadrupole couplings", "method": {"name": "r²SCAN", "program": "dft", "known_error": "In our tests on 74 crystals, none a known magnet or with a U, 83 quadrupole couplings lay typically 10% from the measured ones, but small ones can be far off, and in four salts with nearly degenerate d orbitals Fe's Mössbauer splittings were mostly 1.6 to 3 times too large."}, "notes": ["The gradients are for atoms at rest. Vzz is the tensor's principal value of largest size. A coupling is the size of eQVzz/h, for the isotope's tabulated quadrupole moment Q (Stone, IAEA, INDC(NDS)-0833, 2021). A site's number counts its element's sites in the structure's order.", "The gradients are those of the magnetic state, whose order, uneven filling of the orbitals or slight distortion can give a site a gradient or an asymmetry that the structure's symmetry forbids. Where it makes a site's atoms differ, the largest is given. An NQR line leaves out the hyperfine field of that order, which would split it.", "The remaining notes are on the crystal's structure and ground state.", "r²SCAN can give a metal moments that are too large, or that the real one lacks, and can choose the wrong order."], "caution": "Some of these results are doubtful; see the notes after them.", "values": {"sites": {"Ti1": {"Vzz_1e21_V_per_m2": 2.03, "asymmetry": 0.67, "Vzz_axis": "towards a neighbouring Ge", "isotope": "49Ti", "quadrupole_coupling_size_MHz": 12.1, "highest_NQR_line_MHz": 2.48}, "Ti2": {"Vzz_1e21_V_per_m2": -2.25, "asymmetry": 0.32, "Vzz_axis": "at 18° to its shortest bond (to Ge)", "isotope": "49Ti", "quadrupole_coupling_size_MHz": 13.4, "highest_NQR_line_MHz": 2.85}, "Cr": {"Vzz_1e21_V_per_m2": 2.12, "asymmetry": 0.04, "isotope": "53Cr", "quadrupole_coupling_size_MHz": 7.7, "highest_NQR_line_MHz": 3.85}, "Ge1": {"Vzz_1e21_V_per_m2": 10.6, "asymmetry": 0.95, "isotope": "73Ge", "quadrupole_coupling_size_MHz": 50.1, "highest_NQR_line_MHz": 7.7}, "Ge2": {"Vzz_1e21_V_per_m2": -9.11, "asymmetry": 0.13, "isotope": "73Ge", "quadrupole_coupling_size_MHz": 43.2, "highest_NQR_line_MHz": 7.19}, "Ge3": {"Vzz_1e21_V_per_m2": 8.05, "asymmetry": 0.99, "isotope": "73Ge", "quadrupole_coupling_size_MHz": 38.2, "highest_NQR_line_MHz": 5.82}}}, "structure": {"cell": {"a": 7.903, "b": 16.605, "c": 5.074}, "sites": [["Ti", "8j", 0.108, 0.1421, 0], ["Ti", "8j", 0.2406, 0.4368, 0], ["Cr", "8g", 0, 0.3076, 0.25], ["Ge", "4a", 0, 0, 0.25], ["Ge", "8j", 0.0956, 0.5706, 0], ["Ge", "8j", 0.2003, 0.7869, 0]], "relaxed_in": "r²SCAN", "starting_structure": "a calculated one from the Materials Project"}, "ground_state": {"method": "r²SCAN", "program": "dft", "energy_above_hull_meV_per_atom": 0, "magnetic_order": "antiferromagnetic"}, "notes_on_the_results": {"notes": ["At Cr, Ge1, Ge2 and Ge3, a coarser mesh of k-points may change the gradient by up to a quarter, or by 0.04 × 10²¹ V/m² where it is small.", "Where the asymmetry is near 1, Vzz's sign and axis say little."]}, "run_times": {"this_property": ["r²SCAN single point with electric field gradients, 2 runs (44 atoms, spin-polarised): 1.7 min (80 k-points) and 4.3 min (160 k-points) on 16 vCPUs (AMD EPYC)."]}}